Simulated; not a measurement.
{"material": "amorphous SiO₂/largely crystalline HfO₂ with an oxide layer of Ba", "family": "dipole layers between amorphous silica and largely crystalline hafnia", "design": {"dopant": "Ba", "codopant": null, "share": 50}, "added_cations_1e14_per_cm2": {"Ba": 7.26}, "method": "Learned potentials made this structure. NEP89 quenched the two films, and PET-MAD relaxed them, and then, with every mass set to 25 u, melted the middle of the stack at 5000 K, held it at 3200 K for 4.5 ps, cooled it to 1400 K in 9 ps and then to 100 K, and relaxed it. r²SCAN at 500 eV (PAW, Γ point, dipole correction) then relaxed it for up to 12 steps, towards 0.12 eV/Å. Atoms tagged 0 stayed where the potentials put them, and those tagged 2 moved as one body. The undoped stacks' and crystalline oxides' values were calculated beforehand in the DFT code, with the same PAW files. A threshold shift is the vacuum step of a blank, which is the same stack with a layer of HfO₂, less this stack's.", "check_against_measurements": "This method missed its check: for six elements, differences between mean shifts were 0.32 V off, where 0.25 was allowed and predicting no change gives 0.44. That supports a large change's direction, and not its size. The other quantities are unchecked. No measured shift was compared for Ba.", "limits": "There is no silicon channel, gate metal or fixed charge, and the layer was put at the interface by hand. The potentials have no explicit long-range electrostatics. PET-MAD's energies favour large dipoles more than r²SCAN's do, so it probably exaggerates differences between layers. The slab's free faces can set its gap. The melt's height is fixed by an assumed volume for each oxide, which the added thickness mostly repeats.", "note": "This is one small glass. Its step scatters from glass to glass by 0.6 to 1.2 V, depending on the layer, so only the mean of many is a prediction. A state's shares are as the DFT code divides it among the atoms, and another division would give other shares.", "zero_of_the_shifts": "The blank only adds HfO₂ to HfO₂, which should shift nothing, yet its vacuum step lies 0.26 ± 0.05 V from that of the stack with no layer, for an unknown cause. So the zero of these shifts is unsure by about that much, and those from the blank were mostly more negative than the measured ones.", "threshold_shift_of_all_cells_V": {"mean": -1.329, "standard_error": 0.079, "cells": 126, "mean_from_the_stack_with_no_layer": -1.066}, "r2SCAN": {"vacuum_step_hafnia_less_silica_eV": -0.267, "slab_gap_eV": 3.556, "highest_filled_state_shares": {"O": 0.86, "Si": 0.0, "Hf": 0.01, "Ba": 0.13}, "lowest_empty_state_shares": {"O": 0.64, "Si": 0.19, "Hf": 0.01, "Ba": 0.16}, "threshold_shift_V": -1.351, "largest_force_left_eV_per_angstrom": 0.11, "dopants": {"Ba": {"effective_coordination_number": 5.0, "oxygen_bond_angstrom": 2.666, "share_of_its_oxygens_on_Si": 0.63, "share_of_its_oxygens_on_Hf": 0.5}}, "Si_O_Si_bridges": 42, "oxygens_on_one_Si": 12, "O_O_bonds": 0}, "structure_from_the_learned_potentials": {"cell_angstrom": [10.5, 10.5, 30.0], "elements": "O O O O Si O Si O O O O O Si O O Si Si Si O Si Si O O O Si O Si O O Si O O O Si O O O O O Si Si O O Si O O O O O Si Si O O O O O O Si Si O Si O O O Si Si O O Si O O Si O O Hf Hf O O O O O O O O O Hf Hf O Hf O Hf Hf Hf Hf O O Hf O Hf O O O O O O O O Hf Hf O Hf Hf Hf O O O Hf O O O O O O Hf O Hf O O O O O O Hf Hf O O O Hf O O O O Hf Hf Ba Ba O Ba Ba O Ba O O O O Ba O O Ba Ba", "tags": "1011000011011110101110010000111011011111000100010111010000001110010100101121121211222112121112222122121112122222112222212112111112122121111222121111111111111111", "positions_angstrom": [[2.554, 1.698, 10.589], [8.443, 6.073, 7.915], [5.006, 6.046, 10.337], [5.182, 10.387, 11.875], [9.724, 2.888, 8.396], [2.887, 0.908, 8.1], [4.263, 3.494, 7.068], [10.034, 6.24, 5.905], [0.76, 8.723, 10.268], [1.656, 1.645, 13.148], [4.219, 4.968, 6.402], [10.042, 6.517, 10.192], [3.619, 1.763, 9.332], [0.474, 7.109, 12.471], [5.98, 3.858, 11.529], [7.697, 0.242, 5.926], [2.379, 1.58, 14.699], [8.454, 5.959, 6.282], [7.595, 1.006, 11.383], [4.688, 3.811, 17.146], [3.741, 6.897, 9.847], [3.634, 6.554, 8.263], [2.22, 6.694, 6.099], [9.262, 2.9, 12.231], [1.938, 1.7, 7.014], [7.77, 4.581, 5.691], [6.352, 8.117, 6.185], [4.83, 7.526, 6.041], [7.683, 5.609, 10.347], [6.166, 0.474, 10.73], [4.325, 2.246, 17.363], [3.028, 2.708, 6.312], [8.911, 8.861, 9.143], [9.004, 5.593, 9.362], [8.655, 2.882, 7.209], [9.173, 1.959, 9.589], [3.971, 8.463, 10.318], [4.375, 8.186, 12.93], [6.975, 8.569, 13.672], [9.166, 1.721, 11.202], [7.491, 9.409, 8.569], [9.236, 10.458, 5.482], [0.541, 7.594, 8.0], [1.681, 0.857, 11.735], [6.641, 9.567, 5.453], [3.904, 3.24, 8.661], [10.012, 4.357, 9.031], [6.681, 9.662, 9.919], [6.643, 8.289, 7.768], [6.213, 5.348, 11.184], [5.756, 7.5, 13.613], [2.539, 9.97, 11.958], [7.672, 0.173, 7.56], [5.697, 3.984, 15.913], [0.144, 10.117, 7.767], [0.609, 8.67, 5.598], [5.844, 3.1, 6.897], [0.024, 8.908, 8.848], [0.727, 7.261, 6.399], [7.322, 1.73, 5.374], [0.876, 7.178, 10.943], [6.373, 6.371, 12.508], [2.295, 6.493, 10.528], [1.306, 0.767, 5.842], [0.179, 10.134, 6.137], [3.99, 9.245, 11.768], [0.671, 2.4, 7.815], [5.354, 7.029, 15.066], [3.73, 6.478, 6.666], [7.495, 7.1, 5.639], [5.136, 1.277, 9.755], [7.357, 3.101, 6.28], [7.484, 5.307, 20.213], [5.072, 1.734, 20.886], [7.415, 7.123, 24.198], [3.683, 5.704, 19.271], [2.282, 5.487, 20.841], [8.562, 1.873, 24.626], [3.555, 3.559, 19.749], [8.889, 3.624, 22.813], [5.688, 4.156, 18.466], [9.976, 1.636, 16.547], [3.312, 5.369, 24.624], [0.915, 3.62, 22.62], [0.876, 8.872, 24.579], [0.732, 0.307, 20.46], [1.635, 3.565, 20.655], [8.564, 8.871, 24.626], [5.865, 3.619, 20.412], [6.163, 3.625, 22.614], [0.849, 0.349, 17.297], [3.469, 1.482, 19.067], [0.782, 6.909, 20.367], [7.415, 3.623, 24.2], [3.318, 8.876, 24.623], [6.122, 8.874, 24.568], [4.754, 8.875, 23.093], [7.548, 2.586, 20.085], [10.006, 8.874, 23.104], [3.317, 1.874, 24.622], [7.502, 8.857, 20.044], [3.634, 3.623, 22.805], [5.123, 0.174, 18.789], [0.143, 5.011, 15.884], [0.081, 8.853, 20.881], [3.638, 7.124, 22.813], [0.588, 4.1, 19.037], [4.754, 1.875, 23.093], [7.418, 0.122, 24.2], [0.873, 1.875, 24.581], [10.006, 1.874, 23.105], [2.168, 3.622, 24.203], [6.075, 10.325, 20.457], [1.74, 2.085, 18.0], [8.887, 7.126, 22.808], [6.118, 5.374, 24.57], [2.168, 7.123, 24.204], [6.164, 7.122, 22.612], [0.917, 7.126, 22.619], [2.245, 7.087, 18.948], [3.638, 0.126, 22.806], [5.313, 6.932, 18.879], [5.032, 8.797, 21.011], [2.172, 0.123, 24.205], [9.864, 0.191, 18.936], [6.416, 7.053, 20.477], [3.944, 1.434, 14.459], [10.262, 2.163, 20.905], [9.874, 7.005, 18.907], [0.87, 5.378, 24.572], [4.998, 5.473, 20.989], [8.56, 5.376, 24.623], [4.751, 5.373, 23.095], [0.355, 3.42, 17.053], [6.122, 1.876, 24.567], [2.086, 10.318, 18.968], [2.296, 1.62, 20.784], [9.052, 3.958, 19.848], [8.897, 3.861, 17.88], [8.89, 0.123, 22.814], [0.916, 0.122, 22.624], [6.165, 0.122, 22.613], [9.121, 8.794, 18.539], [10.002, 5.376, 23.099], [8.798, 9.895, 15.009], [1.543, 6.942, 16.521], [0.02, 9.022, 16.976], [7.367, 1.878, 17.456], [4.98, 9.966, 15.902], [1.902, 0.239, 15.555], [6.045, 2.642, 13.737], [0.044, 0.703, 11.376], [3.505, 4.951, 17.35], [7.777, 8.718, 17.154], [1.718, 2.919, 15.34], [8.437, 8.05, 11.753], [6.932, 0.789, 15.292], [10.14, 5.303, 21.052], [7.025, 6.091, 16.858], [0.506, 4.282, 13.442]]}, "structure_after_r2SCAN": {"cell_angstrom": [10.5, 10.5, 30.0], "elements": "O O O O Si O Si O O O O O Si O O Si Si Si O Si Si O O O Si O Si O O Si O O O Si O O O O O Si Si O O Si O O O O O Si Si O O O O O O Si Si O Si O O O Si Si O O Si O O Si O O Hf Hf O O O O O O O O O Hf Hf O Hf O Hf Hf Hf Hf O O Hf O Hf O O O O O O O O Hf Hf O Hf Hf Hf O O O Hf O O O O O O Hf O Hf O O O O O O Hf Hf O O O Hf O O O O Hf Hf Ba Ba O Ba Ba O Ba O O O O Ba O O Ba Ba", "tags": "1011000011011110101110010000111011011111000100010111010000001110010100101121121211222112121112222122121112122222112222212112111112122121111222121111111111111111", "positions_angstrom": [[2.558, 1.699, 10.56], [8.443, 6.073, 7.915], [5.084, 6.215, 10.324], [5.142, 10.439, 11.825], [9.724, 2.888, 8.396], [2.887, 0.908, 8.1], [4.263, 3.494, 7.068], [10.034, 6.24, 5.905], [0.777, 8.75, 10.255], [1.689, 1.726, 13.086], [4.219, 4.968, 6.402], [10.111, 6.523, 10.169], [3.63, 1.763, 9.321], [0.518, 7.159, 12.456], [5.99, 3.962, 11.437], [7.697, 0.242, 5.926], [2.51, 1.726, 14.592], [8.454, 5.959, 6.282], [7.589, 1.053, 11.366], [4.848, 4.124, 16.998], [3.768, 6.973, 9.829], [3.634, 6.554, 8.263], [2.22, 6.694, 6.099], [9.284, 2.936, 12.208], [1.938, 1.7, 7.014], [7.77, 4.581, 5.691], [6.352, 8.117, 6.185], [4.83, 7.526, 6.041], [7.741, 5.71, 10.375], [6.169, 0.501, 10.717], [4.487, 2.562, 17.224], [3.028, 2.708, 6.312], [8.911, 8.843, 9.126], [9.034, 5.621, 9.366], [8.655, 2.882, 7.209], [9.176, 1.956, 9.581], [3.93, 8.564, 10.234], [4.374, 8.201, 12.827], [6.975, 8.758, 13.536], [9.165, 1.746, 11.198], [7.491, 9.409, 8.569], [9.236, 10.458, 5.482], [0.541, 7.594, 8.0], [1.678, 0.885, 11.715], [6.641, 9.567, 5.453], [3.904, 3.24, 8.661], [10.012, 4.357, 9.031], [6.7, 9.683, 9.924], [6.643, 8.289, 7.768], [6.254, 5.467, 11.184], [5.786, 7.656, 13.57], [2.507, 9.987, 11.953], [7.672, 0.173, 7.56], [5.879, 4.291, 15.78], [0.144, 10.117, 7.767], [0.609, 8.67, 5.598], [5.844, 3.1, 6.897], [0.024, 8.908, 8.848], [0.727, 7.261, 6.399], [7.322, 1.73, 5.374], [0.919, 7.21, 10.929], [6.422, 6.455, 12.533], [2.344, 6.535, 10.535], [1.306, 0.767, 5.842], [0.179, 10.134, 6.137], [3.968, 9.296, 11.715], [0.671, 2.4, 7.815], [5.408, 7.309, 15.065], [3.73, 6.478, 6.666], [7.495, 7.1, 5.639], [5.156, 1.286, 9.702], [7.357, 3.101, 6.28], [7.635, 5.673, 20.041], [5.216, 2.063, 20.733], [7.555, 7.448, 24.055], [3.811, 6.014, 19.101], [2.425, 5.82, 20.681], [8.703, 2.199, 24.482], [3.681, 3.881, 19.588], [9.029, 3.95, 22.67], [5.823, 4.492, 18.324], [10.112, 1.922, 16.377], [3.453, 5.695, 24.48], [1.055, 3.946, 22.477], [1.016, 9.198, 24.435], [0.86, 0.641, 20.321], [1.765, 3.904, 20.519], [8.704, 9.197, 24.483], [6.0, 3.943, 20.28], [6.304, 3.951, 22.47], [0.963, 0.624, 17.178], [3.597, 1.8, 18.915], [0.922, 7.228, 20.202], [7.555, 3.949, 24.056], [3.459, 9.202, 24.479], [6.262, 9.2, 24.424], [4.895, 9.201, 22.949], [7.697, 2.956, 19.932], [10.146, 9.199, 22.96], [3.458, 2.199, 24.478], [7.621, 9.18, 19.9], [3.774, 3.949, 22.662], [5.249, 0.477, 18.652], [0.346, 5.267, 15.693], [0.225, 9.168, 20.717], [3.779, 7.449, 22.67], [0.74, 4.409, 18.869], [4.894, 2.201, 22.949], [7.558, 0.448, 24.056], [1.014, 2.2, 24.437], [10.146, 2.2, 22.962], [2.308, 3.947, 24.059], [6.201, 10.639, 20.319], [1.872, 2.368, 17.83], [9.027, 7.452, 22.664], [6.258, 5.7, 24.427], [2.308, 7.449, 24.06], [6.305, 7.447, 22.468], [1.057, 7.452, 22.476], [2.353, 7.375, 18.745], [3.778, 0.452, 22.662], [5.435, 7.252, 18.729], [5.157, 9.118, 20.867], [2.313, 0.448, 24.061], [9.982, 0.496, 18.788], [6.528, 7.384, 20.336], [4.06, 1.553, 14.302], [10.391, 2.485, 20.755], [9.96, 7.29, 18.786], [1.01, 5.703, 24.428], [5.13, 5.798, 20.837], [8.7, 5.702, 24.479], [4.892, 5.698, 22.951], [0.502, 3.704, 16.904], [6.262, 2.202, 24.423], [2.212, 10.624, 18.836], [2.424, 1.954, 20.627], [9.188, 4.322, 19.683], [9.039, 4.18, 17.709], [9.031, 0.449, 22.67], [1.057, 0.448, 22.48], [6.306, 0.448, 22.47], [9.247, 9.092, 18.409], [10.142, 5.702, 22.955], [8.918, 10.161, 14.87], [1.734, 7.26, 16.296], [0.132, 9.297, 16.842], [7.524, 2.166, 17.351], [5.15, 10.123, 15.916], [2.048, 0.404, 15.468], [6.129, 2.826, 13.696], [0.035, 0.717, 11.376], [3.648, 5.246, 17.175], [7.896, 9.017, 17.028], [1.89, 3.1, 15.194], [8.505, 8.084, 11.77], [7.054, 1.008, 15.219], [10.311, 5.601, 20.902], [7.226, 6.351, 16.813], [0.641, 4.374, 13.329]]}, "run_times": ["melt and quench of 2 cells with the learned potential PET-MAD, 64 runs (160 atoms): 2,282 to 7,462 s each on 4 vCPUs (AMD EPYC, Intel Xeon).", "r²SCAN relaxation, 126 runs (160 atoms): 100 to 864 s each on 16 vCPUs (AMD EPYC, Intel Xeon).", "HSE06 single point, 4 runs (160 atoms): 441 to 710 s each on 16 vCPUs (AMD EPYC, Intel Xeon)."]}